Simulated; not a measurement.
{"formula": "AgAs3O8", "space_group": "C2/m", "property": "effective masses", "method": {"name": "r²SCAN without spin–orbit coupling or phonons, as the bare bands' conductivity masses, averaged over each edge's carriers at 300 K", "program": "The DFT code and BoltzTraP2 26.3.1"}, "notes": ["A carrier's mass is the harmonic mean over directions.", "The distance to the next band is the least at one k-point, among the states within 0.1 eV of the edge.", "Coordinates of k are in the reciprocal axes of the conventional cell.", "The remaining notes are on the crystal's structure and ground state.", "r²SCAN puts Cu's and Ag's filled d levels too high, so such a compound's gap is typically 0.8 to 1.5 eV too narrow, and can close."], "caution": "Some of these results are doubtful; see the notes after them.", "structure": {"cell": {"a": 7.931, "b": 5.252, "c": 7.601, "beta": 88.77}, "sites": [["Ag", "2a", 0, 0, 0], ["As", "2c", 0, 0, 0.5], ["As", "4i", 0.3499, 0, 0.7033], ["O", "4i", 0.2261, 0, 0.5208], ["O", "4i", 0.2708, 0, 0.9022], ["O", "8j", 0.0173, 0.2414, 0.3249]], "relaxed_in": "r²SCAN", "starting_structure": "a calculated one from the Open Quantum Materials Database"}, "values": {"electron_mass_mₑ": 0.45, "electron_masses_by_direction_mₑ": {"along b": 0.33, "at 15° from [10−1]": 0.49, "at 18° from [101]": 0.64}, "electron_density_of_states_mass_mₑ": 0.46, "effective_density_of_conduction_states_at_300_K_per_cm3": 7.9e+18, "conduction_bottom_at": "Γ", "distance_to_the_next_conduction_band_eV": 2.5, "hole_mass_mₑ": 6.7, "hole_masses_by_direction_mₑ": {"at 4° from a": 4.3, "at 4° from the normal to the ab plane": 8.8, "along b": 9.5}, "hole_density_of_states_mass_mₑ": 13, "effective_density_of_valence_states_at_300_K_per_cm3": 1.2e+21, "valence_top_at": "zone-boundary point k = (0, 0, 0.5)", "distance_to_the_next_valence_band_eV": 0.61}, "ground_state": {"method": "r²SCAN", "program": "dft", "energy_above_hull_meV_per_atom": 39, "magnetic_order": "none"}, "notes_on_the_results": {"notes": ["The gap of these bands, 1.08 eV, is well under HSE06's with spin–orbit coupling, 2.26, so their edges may be other states than the real ones, or have other shapes."], "on_the_method": {"known_error": "We have no test on bands as narrow as its holes', whose masses depend strongly on the functional, and whose real carriers often hop as small polarons."}}, "run_times": {"this_property": ["r²SCAN single point with band energies, 5 runs (12 atoms, 64 k-points): from 8 s (bands at 105 k-points) to 16 s (bands at 320 k-points) on 16 vCPUs (AMD EPYC), summing to 61 s.", "r²SCAN single point with band energies (12 atoms, 64 k-points, bands at 1 k-point): 11 s on 4 vCPUs (AMD EPYC).", "BoltzTraP2, band interpolation and Boltzmann transport (12 atoms, 2 bands, 551 irreducible k-points): 7 s on 4 vCPUs (Intel Xeon).", "Together these used 17 vCPU-minutes."]}}